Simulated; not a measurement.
{"material": "amorphous SiO₂/largely crystalline HfO₂ with an oxide layer of 75% C and 25% Ag", "family": "dipole layers between amorphous silica and largely crystalline hafnia", "design": {"dopant": "C", "codopant": "Ag", "share": 25}, "added_cations_1e14_per_cm2": {"Ag": 1.81, "C": 5.44}, "method": "Learned potentials made this structure. NEP89 quenched the two films, and PET-MAD relaxed them, and then, with every mass set to 25 u, melted the middle of the stack at 5000 K, held it at 3200 K for 4.5 ps, cooled it to 1400 K in 9 ps and then to 100 K, and relaxed it. r²SCAN at 500 eV (PAW, Γ point, dipole correction) then relaxed it for up to 12 steps, towards 0.12 eV/Å. Atoms tagged 0 stayed where the potentials put them, and those tagged 2 moved as one body. The undoped stacks' and crystalline oxides' values were calculated beforehand in the DFT code, with the same PAW files. A threshold shift is the vacuum step of a blank, which is the same stack with a layer of HfO₂, less this stack's. In trials with C alone, no chain of bonds joined the silica to the hafnia in 12 of 16 cells. The shift of such a cell is that of two separate faces with the oxide between them, and not of a bonded gate stack. About half of the carbon was free CO₂.", "check_against_measurements": "This method missed its check: for six elements, differences between mean shifts were 0.32 V off, where 0.25 was allowed and predicting no change gives 0.44. That supports a large change's direction, and not its size. The other quantities are unchecked. No measured shift was compared for Ag. No measured shift was compared for C.", "limits": "There is no silicon channel, gate metal or fixed charge, and the layer was put at the interface by hand. The potentials have no explicit long-range electrostatics. PET-MAD's energies favour large dipoles more than r²SCAN's do, so it probably exaggerates differences between layers. The slab's free faces can set its gap. The melt's height is fixed by an assumed volume for each oxide, which the added thickness mostly repeats.", "note": "This is one small glass. Its step scatters from glass to glass by 0.6 to 1.2 V, depending on the layer, so only the mean of many is a prediction. A state's shares are as the DFT code divides it among the atoms, and another division would give other shares.", "zero_of_the_shifts": "The blank only adds HfO₂ to HfO₂, which should shift nothing, yet its vacuum step lies 0.26 ± 0.05 V from that of the stack with no layer, for an unknown cause. So the zero of these shifts is unsure by about that much, and those from the blank were mostly more negative than the measured ones.", "threshold_shift_of_all_cells_V": {"mean": -0.97, "standard_error": 0.121, "cells": 117, "mean_from_the_stack_with_no_layer": -0.696}, "r2SCAN": {"vacuum_step_hafnia_less_silica_eV": 0.228, "slab_gap_eV": 2.555, "highest_filled_state_shares": {"Si": 0.0, "O": 0.59, "Hf": 0.05, "C": 0.0, "Ag": 0.36}, "lowest_empty_state_shares": {"Si": 0.01, "O": 0.4, "Hf": 0.12, "C": 0.06, "Ag": 0.41}, "threshold_shift_V": -1.833, "largest_force_left_eV_per_angstrom": 1.467, "dopants": {"Ag": {"effective_coordination_number": 3.2, "oxygen_bond_angstrom": 2.249, "share_of_its_oxygens_on_Si": 0.0, "share_of_its_oxygens_on_Hf": 1.0}, "C": {"effective_coordination_number": 2.33, "oxygen_bond_angstrom": 1.201, "share_of_its_oxygens_on_Si": 0.07, "share_of_its_oxygens_on_Hf": 0.36}}, "Si_O_Si_bridges": 47, "oxygens_on_one_Si": 2, "O_O_bonds": 0}, "structure_from_the_learned_potentials": {"cell_angstrom": [10.5, 10.5, 30.0], "elements": "Si Si O O Si O O Si O Si Si Si O O O O Si Si O O O O Si O O O O O Si O Si O O O O O Si O Si O Si O O O O O O O O O Si O Si Si Si Si O Si O O O O O Si Si O O O O O O Si O Hf O Hf O O O O O O O O O Hf O Hf Hf O O O O O O Hf Hf O Hf Hf O O O O O O Hf Hf O Hf Hf Hf O O Hf O Hf O O Hf O Hf O O Hf Hf O Hf O O O O O O Hf O O O O Hf O Hf O O O C Ag C O O O O O C O O O C O O C O C O Ag", "tags": "011000010001101000101101010110100101011010111000000101110001111011010101222121111121211212211212111121122221112122212222222212112221112211221111111111111111111111111", "positions_angstrom": [[4.136, 7.156, 6.358], [7.289, 10.318, 11.274], [7.429, 1.209, 10.401], [8.192, 3.64, 8.677], [0.783, 10.255, 6.01], [3.46, 0.611, 9.043], [5.888, 6.121, 8.577], [4.007, 6.422, 11.716], [10.328, 5.417, 7.955], [1.398, 2.364, 6.504], [1.23, 7.497, 5.93], [5.001, 8.187, 13.896], [8.08, 8.867, 10.998], [1.045, 3.868, 6.08], [3.106, 2.809, 10.381], [9.166, 0.664, 8.876], [3.33, 0.616, 7.435], [4.938, 7.411, 8.974], [4.97, 6.827, 13.001], [4.761, 0.127, 6.896], [5.218, 0.888, 13.41], [4.786, 7.674, 17.632], [5.347, 4.935, 7.555], [3.182, 0.538, 11.644], [4.253, 4.158, 8.464], [7.061, 5.544, 19.126], [7.31, 9.97, 7.111], [1.238, 6.352, 9.936], [9.102, 7.599, 10.736], [4.71, 5.647, 6.239], [7.412, 2.836, 10.084], [0.608, 2.029, 7.885], [0.932, 1.259, 5.375], [1.064, 0.995, 10.199], [3.703, 7.352, 7.917], [4.303, 4.941, 11.16], [5.804, 9.42, 7.18], [5.831, 3.109, 10.119], [9.485, 4.427, 10.934], [8.168, 1.87, 6.73], [10.417, 1.73, 9.299], [9.794, 10.191, 6.607], [7.741, 0.271, 12.78], [5.681, 9.971, 11.309], [2.437, 6.522, 12.22], [0.265, 6.257, 5.486], [1.03, 7.616, 7.559], [5.348, 8.243, 6.112], [2.071, 10.156, 7.029], [5.714, 8.797, 8.683], [7.937, 3.423, 7.103], [10.202, 3.166, 10.087], [8.584, 0.428, 7.354], [2.665, 1.252, 10.293], [4.358, 3.769, 10.035], [0.969, 6.355, 11.542], [6.418, 3.913, 6.926], [10.377, 4.962, 6.393], [2.784, 7.264, 5.502], [4.372, 7.417, 10.49], [10.381, 7.58, 11.806], [8.122, 3.613, 11.336], [7.069, 1.058, 15.25], [0.256, 6.779, 8.724], [4.478, 10.418, 12.326], [8.78, 5.949, 10.634], [2.973, 2.084, 6.806], [9.633, 7.83, 9.225], [0.846, 8.879, 5.159], [0.225, 4.93, 11.9], [8.918, 4.305, 6.148], [6.628, 0.243, 13.966], [3.504, 0.234, 24.777], [10.124, 7.231, 23.313], [5.99, 1.982, 23.013], [8.418, 5.447, 20.718], [5.988, 5.481, 23.02], [9.85, 7.178, 21.073], [1.754, 6.489, 15.648], [9.882, 3.772, 21.218], [4.726, 3.752, 21.174], [7.236, 7.209, 21.05], [0.739, 8.98, 23.021], [3.91, 9.14, 13.183], [0.736, 5.482, 23.026], [8.342, 8.613, 17.484], [4.62, 0.295, 21.249], [2.211, 1.982, 24.405], [8.171, 9.081, 20.786], [8.752, 3.73, 24.782], [8.713, 1.987, 22.817], [4.58, 7.748, 15.454], [1.209, 3.202, 17.654], [3.466, 1.989, 22.821], [6.981, 8.61, 18.952], [10.124, 3.732, 23.31], [3.612, 1.862, 20.657], [7.361, 3.596, 20.763], [5.9, 3.698, 19.312], [8.522, 1.923, 20.756], [5.989, 8.981, 23.018], [9.893, 0.188, 21.149], [2.198, 3.583, 20.675], [3.464, 8.98, 22.824], [3.502, 3.731, 24.779], [8.71, 5.481, 22.825], [2.21, 5.48, 24.41], [0.235, 7.221, 19.226], [1.723, 5.851, 19.557], [8.203, 1.793, 16.728], [2.21, 8.98, 24.408], [0.436, 0.171, 19.304], [8.752, 0.234, 24.772], [8.751, 7.231, 24.783], [7.459, 8.98, 24.406], [1.502, 8.851, 19.027], [10.127, 0.232, 23.305], [6.311, 3.73, 24.831], [3.461, 5.481, 22.823], [7.461, 1.982, 24.402], [3.501, 7.231, 24.778], [4.877, 0.232, 23.307], [6.314, 0.233, 24.831], [1.061, 3.73, 24.837], [0.584, 3.857, 19.556], [7.459, 5.48, 24.408], [4.48, 7.069, 21.061], [3.348, 5.299, 20.681], [1.064, 0.232, 24.831], [1.061, 7.234, 24.841], [6.311, 7.232, 24.834], [2.8, 4.478, 15.153], [9.734, 5.318, 19.178], [8.719, 10.494, 17.195], [4.873, 3.731, 23.306], [8.713, 8.978, 22.823], [9.822, 7.348, 17.432], [10.122, 2.416, 16.329], [0.739, 1.983, 23.018], [4.874, 7.229, 23.307], [7.742, 3.802, 15.432], [5.817, 7.03, 19.544], [9.466, 9.048, 19.237], [1.963, 0.896, 20.155], [6.644, 7.682, 16.38], [6.986, 3.979, 14.557], [3.188, 9.096, 20.551], [0.629, 2.19, 17.119], [0.257, 1.206, 13.239], [6.241, 4.168, 13.706], [8.987, 8.348, 15.019], [6.32, 9.106, 14.12], [1.033, 9.73, 14.172], [5.395, 7.711, 16.534], [4.556, 2.321, 18.992], [7.228, 2.65, 18.133], [4.571, 5.323, 19.086], [0.647, 0.219, 13.702], [7.361, 0.362, 20.626], [0.991, 0.993, 17.372], [2.276, 5.473, 15.408], [9.892, 2.046, 19.24], [9.129, 7.254, 14.648], [9.236, 6.172, 14.268], [2.464, 8.272, 17.161]]}, "structure_after_r2SCAN": {"cell_angstrom": [10.5, 10.5, 30.0], "elements": "Si Si O O Si O O Si O Si Si Si O O O O Si Si O O O O Si O O O O O Si O Si O O O O O Si O Si O Si O O O O O O O O O Si O Si Si Si Si O Si O O O O O Si Si O O O O O O Si O Hf O Hf O O O O O O O O O Hf O Hf Hf O O O O O O Hf Hf O Hf Hf O O O O O O Hf Hf O Hf Hf Hf O O Hf O Hf O O Hf O Hf O O Hf Hf O Hf O O O O O O Hf O O O O Hf O Hf O O O C Ag C O O O O O C O O O C O O C O C O Ag", "tags": "011000010001101000101101010110100101011010111000000101110001111011010101222121111121211212211212111121122221112122212222222212112221112211221111111111111111111111111", "positions_angstrom": [[4.136, 7.156, 6.358], [7.287, 10.245, 11.416], [7.519, 1.154, 10.574], [8.192, 3.64, 8.677], [0.783, 10.255, 6.01], [3.46, 0.611, 9.043], [5.888, 6.121, 8.577], [4.029, 6.317, 11.673], [10.328, 5.417, 7.955], [1.398, 2.364, 6.504], [1.23, 7.497, 5.93], [4.86, 7.947, 13.912], [8.096, 8.816, 11.061], [1.045, 3.868, 6.08], [3.124, 2.755, 10.4], [9.166, 0.664, 8.876], [3.33, 0.616, 7.435], [4.938, 7.411, 8.974], [5.01, 6.657, 12.933], [4.761, 0.127, 6.896], [5.132, 0.659, 13.507], [4.299, 6.169, 17.213], [5.347, 4.935, 7.555], [3.196, 0.433, 11.63], [4.253, 4.158, 8.464], [6.284, 4.138, 19.092], [7.31, 9.97, 7.111], [1.238, 6.326, 9.921], [9.123, 7.572, 10.775], [4.71, 5.647, 6.239], [7.428, 2.762, 10.117], [0.608, 2.029, 7.885], [0.932, 1.259, 5.375], [1.068, 0.98, 10.201], [3.703, 7.352, 7.917], [4.383, 4.855, 11.115], [5.804, 9.42, 7.18], [5.835, 2.956, 10.041], [9.456, 4.406, 10.949], [8.168, 1.87, 6.73], [10.424, 1.717, 9.306], [9.794, 10.191, 6.607], [7.642, 0.06, 12.975], [5.681, 9.891, 11.338], [2.467, 6.399, 12.18], [0.265, 6.257, 5.486], [1.03, 7.616, 7.559], [5.348, 8.243, 6.112], [2.071, 10.156, 7.029], [5.714, 8.797, 8.683], [7.937, 3.423, 7.103], [10.164, 3.132, 10.102], [8.584, 0.428, 7.354], [2.671, 1.203, 10.322], [4.386, 3.683, 10.009], [0.99, 6.292, 11.531], [6.418, 3.913, 6.926], [10.377, 4.962, 6.393], [2.784, 7.264, 5.502], [4.354, 7.363, 10.474], [10.415, 7.52, 11.822], [8.083, 3.617, 11.34], [6.875, 0.676, 15.507], [0.256, 6.779, 8.724], [4.442, 10.254, 12.354], [8.778, 5.932, 10.651], [2.973, 2.084, 6.806], [9.642, 7.819, 9.257], [0.846, 8.879, 5.159], [0.227, 4.879, 11.881], [8.918, 4.305, 6.148], [6.497, -0.021, 14.14], [2.696, -1.108, 24.75], [9.315, 5.889, 23.287], [5.182, 0.64, 22.987], [7.633, 4.094, 20.712], [5.179, 4.139, 22.994], [9.062, 5.812, 21.048], [1.435, 5.194, 15.966], [9.091, 2.388, 21.163], [3.921, 2.428, 21.156], [6.455, 5.869, 20.957], [-0.07, 7.638, 22.994], [3.841, 8.934, 13.125], [-0.072, 4.14, 23.0], [7.665, 7.445, 17.447], [3.836, -1.013, 21.206], [1.402, 0.64, 24.379], [7.378, 7.761, 20.778], [7.944, 2.388, 24.755], [7.905, 0.645, 22.791], [4.199, 7.314, 15.325], [0.797, 1.849, 17.852], [2.658, 0.647, 22.795], [6.214, 7.275, 18.826], [9.315, 2.39, 23.284], [2.784, 0.527, 20.646], [6.531, 2.328, 20.948], [5.084, 2.358, 19.437], [7.648, 0.629, 20.651], [5.18, 7.639, 22.991], [9.065, -1.089, 21.076], [1.423, 2.289, 20.769], [2.656, 7.638, 22.798], [2.693, 2.389, 24.753], [7.902, 4.139, 22.798], [1.401, 4.138, 24.383], [-0.601, 5.854, 19.188], [0.933, 4.524, 19.578], [7.877, 0.723, 17.242], [1.401, 7.638, 24.382], [-0.33, -1.185, 19.273], [7.944, -1.108, 24.745], [7.942, 5.89, 24.757], [6.65, 7.638, 24.379], [0.67, 7.483, 18.991], [9.318, -1.11, 23.278], [5.503, 2.388, 24.804], [2.653, 4.139, 22.797], [6.652, 0.64, 24.375], [2.692, 5.889, 24.752], [4.068, -1.11, 23.28], [5.505, -1.108, 24.804], [0.253, 2.388, 24.81], [-0.118, 2.577, 19.597], [6.65, 4.138, 24.382], [3.749, 5.732, 21.013], [2.575, 4.008, 20.676], [0.255, -1.109, 24.805], [0.252, 5.892, 24.814], [5.502, 5.89, 24.807], [2.422, 3.239, 15.18], [8.959, 3.948, 19.15], [8.184, 9.327, 17.273], [4.064, 2.389, 23.279], [7.904, 7.636, 22.796], [8.962, 6.003, 17.4], [9.739, 1.201, 16.426], [-0.07, 0.641, 22.991], [4.065, 5.887, 23.281], [7.55, 3.188, 16.572], [5.087, 5.676, 19.455], [8.698, 7.692, 19.256], [1.134, -0.468, 20.218], [6.161, 6.697, 16.088], [6.811, 3.494, 15.727], [2.595, 7.761, 20.48], [0.208, 0.891, 17.223], [0.549, -0.112, 13.494], [6.072, 3.82, 14.904], [8.636, 7.421, 15.056], [6.141, 8.858, 14.296], [1.046, 8.433, 14.642], [4.91, 6.72, 16.233], [3.747, 1.01, 18.987], [6.628, 1.116, 18.712], [3.782, 4.009, 19.057], [0.795, -1.087, 14.071], [6.54, -0.992, 20.66], [0.493, -0.332, 17.451], [1.923, 4.206, 15.583], [9.159, 0.746, 19.101], [8.808, 6.333, 14.669], [8.947, 5.267, 14.248], [2.434, 6.95, 17.963]]}, "run_times": ["melt and quench of 2 cells with the learned potential PET-MAD, 64 runs (165 atoms): 2,186 to 5,695 s each on 4 vCPUs (AMD EPYC, Intel Xeon).", "r²SCAN relaxation, 126 runs (165 atoms): 220 to 1,682 s each on 16 vCPUs (AMD EPYC, Intel Xeon).", "HSE06 single point, 4 runs (165 atoms): 579 to 944 s each on 16 vCPUs (AMD EPYC, Intel Xeon)."]}